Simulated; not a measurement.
{"formula": "Pd2SnTe", "space_group": "P-6m2", "property": "optical response and colour of a metal", "method": {"name": "r²SCAN", "program": "dft", "known_error": "In our tests on 21 metals, its reflectance near 633 nm missed the measured one by 4 percentage points in the median, but by 19 to 28 in copper, TiN and AuAl₂, and in an earlier test by 38 in VN."}, "notes": ["The spectrum is that of independent particles, without local fields or spin–orbit coupling. The free electrons' damping isn't calculated, but taken as 0.1 eV. The transitions between bands are smeared by 0.1 eV, and their lifetimes, which would smooth peaks and dips, are left out.", "A reflectance is a flat surface's at normal incidence, and the colour is that of its mirror reflection in daylight. They and ε are means over polarisations. The film is free-standing and has that mean ε, and the sunlight is AM1.5G. The sphere is far smaller than the wavelength, and a value for a range is a mean over photon energy.", "The lowest plasmon is taken as the first energy at which ε₁ rises through zero with an ε₂ under 2, or under 5 if that zero is sharp. The strongest peak of energy loss can lie far higher. Over 8 eV ε₁ often grazes zero, so the plasmon can be many eV wide, and another zero could have counted. Its energy hasn't been tested against measurement."], "structure": {"cell": {"a": 4.108, "c": 5.726}, "sites": [["Pd", "2g", 0, 0, 0.2429], ["Sn", "1c", "1/3", "2/3", 0], ["Te", "1f", "2/3", "1/3", 0.5]], "relaxed_in": "r²SCAN", "starting_structure": "a calculated one, made by putting other elements into a structure from the Materials Project or the Crystallography Open Database and relaxing it with the learned potential PET-OMat"}, "values": {"unscreened_plasma_energy_of_free_electrons_eV": 4.9, "least_unscreened_plasma_energy_over_polarisations_eV": 4.45, "polarisation_of_plasmon_and_onset": "across c", "lowest_plasmon_eV": 15.54, "interband_onset_eV": null, "reflectance_percent": {"450 nm": 53, "550 nm": 56, "633 nm": 63, "650 nm": 63}, "permittivity_at_633_nm": {"ε1": -8.0, "ε2": 21}, "interband_ε2": {"0.5 eV": 15, "0.75 eV": 28, "1 eV": 32, "1.25 eV": 37, "1.5 eV": 34, "2 eV": 19, "3 eV": 10, "5 eV": 6.9}, "plasmonic_quality_−ε1/ε2_at_633_nm": 0.39, "colour_CIELAB": {"L*": 81, "a*": 2, "b*": 5, "C*": 5}, "sunlight_absorbed_by_an_opaque_piece_percent": 39, "daylight_through_a_10_nm_film_percent": 26, "width_of_hyperbolic_range_eV": 0.0, "absorption_of_a_small_sphere_in_water_um2_per_um3": {"400 to 700 nm": 19, "700 to 1350 nm": 4.1}, "mean_interband_ε2_from_800_to_2500_nm": 31}, "ground_state": {"method": "r²SCAN", "program": "dft", "energy_above_hull_meV_per_atom": 6, "magnetic_order": "none"}, "notes_on_the_results": {"notes": ["The free electrons' plasma energy is 4.90 eV (5.1 across c and 4.4 along c). The plasmon is given for light polarised across c, where the crystal conducts best. That polarisation's ε₁ first rises through zero at 0.89 eV, but with an ε₂ of 32 that is too damped to count as a plasmon. The lowest zero that is sharp, or has little loss, is the plasmon at 15.54 eV.", "Up to 8 eV, the mean ε₂ of the transitions between bands has a local peak of 38 at 1.3 eV. For light polarised across c, the ε₂ of the transitions between bands is already over 1 at 0.3 eV, the lowest energy that is looked at, so no onset is given. A clear window, in which it stays under 1 just above the plasmon, is looked for only where the plasmon lies under 5 eV.", "At 633 nm, depending on the polarisation, it reflects 62% across c and 64% along c, a contrast of 3 points by the unrounded values.", "The absorption of a small sphere of it in water has no strong, clear peak between 0.5 and 5 eV, but rises to 64 μm² per μm³ by 5 eV. The sphere's plasmon needs ε₁ near −3.5 and a small ε₂.", "From 4.66 eV to 5.43 eV, ε₁ is negative for one polarisation and positive for another, and that is the widest of several such stretches. But to count as hyperbolic it has to be larger in size than ε₂ in both, and no such range is 0.05 eV wide. Within that stretch it comes nearest at 4.80 eV, where ε is −0.65 + 6.7i across c and 0.85 + 6.6i along c."]}, "run_times": {"this_property": ["r²SCAN single point with independent-particle optics (4 atoms, 968 k-points, 35 empty bands): 16 min on 4 vCPUs (AMD EPYC)."]}}